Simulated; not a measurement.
{"formula": "K2MgZn3F12", "space_group": "R-3m", "property": "orbital make-up of the electronic states", "method": {"name": "r²SCAN, with Löwdin's projections of the states", "program": "our DFT code", "known_error": "In our tests on 61 crystals, our DFT code and VASP agreed within 0.05 eV on a centre and 1 point on a share nine times in ten, but another choice of orbitals often changes a share by 10 to 60% of itself, and typically moves a centre by 0.1 eV, or by 0.3 for an early metal's d and 0.7 for a metal's p."}, "notes": ["Our DFT code projects the states on free atoms' orbitals, made orthogonal by Löwdin's method, and our own script averages over energy, so counts and shares are approximate.", "A shell's centre is the mean energy of the middle 80% of its filled states, over all its element's atoms, and its marks are the means around their 10% and 90% points. Its count includes its share of the bonds, so a formally empty shell has one too.", "What a shell has below the lowest energy that is counted, as in the 2s bands of N, O and F, is left out, so its count can be short.", "In our tests against measurement (in arXiv:1505.05245 and arXiv:2007.11150), r²SCAN put the d states of Zn and Cd 1.6 to 3.2 eV too high.", "Energies are from the Fermi level, and states are counted down to −12 eV, or −17 for K 3p and Zn 3d. A shell may have gaps between its marks, so its centre is a mean and needn't be a level. Weight in a distant band can pull a mark far out, and the centre too.", "Densities of states are of both spins, and are converged to about 5%, except beside narrow peaks and in dips. Those at the Fermi level are averaged over about 0.1 eV, so beside a steep edge they take in its tail.", "The empty d shell of K isn't projected on, though those of Ca, Sr and Ba are. So the other atoms' figures take in part of that weight, and can read up to about a fifth higher than they would beside one of those three.", "The rest of the states lies in shells that aren't named, such as most elements' outer s, or in no orbital, as between the atoms. Most metals' empty p shells aren't projected on, so their neighbours' counts and shares take in part of that weight.", "The remaining notes are on the crystal's structure and ground state.", "Without a U, r²SCAN can turn an insulating oxide or halide with moments into a metal.", "r²SCAN can give a metal moments that are too large, or that the real one lacks, and can choose the wrong order."], "caution": "The crystal's structure or ground state is in some doubt; see the notes after the results.", "structure": {"cell": {"a": 7.302, "c": 17.326}, "sites": [["K", "6c", 0, 0, 0.3418], ["Mg", "3a", 0, 0, 0], ["Zn", "9d", 0.5, 0, 0.5], ["F", "18h", 0.1271, 0.8729, 0.192], ["F", "18h", 0.1326, 0.8674, 0.9408]], "relaxed_in": "r²SCAN", "starting_structure": "a calculated one from the Alexandria database"}, "values": {"filled_shells": {"K 3p": {"electrons_per_atom": 6.0, "centre_eV": -10.77, "lower_mark_eV": -10.8, "upper_mark_eV": -10.7}, "Zn 3d": {"electrons_per_atom": 9.7, "centre_eV": -4.24, "lower_mark_eV": -5.5, "upper_mark_eV": -1.5}, "F 2p": {"electrons_per_atom": 5.7, "centre_eV": -2.27, "lower_mark_eV": -4.8, "upper_mark_eV": -0.9}}, "states_at_the_fermi_level_per_eV_per_atom": 0.27, "mean_states_per_eV_per_atom_in_ranges_from_the_fermi_level": {"−1.5 to 0 eV": 0.8, "−0.3 to 0 eV": 0.24, "0 to 0.3 eV": 0.31, "0 to 1.5 eV": 0.073}, "shares_at_the_fermi_level_percent": {"F 2p": 69, "Zn 3d": 30, "the rest": 1}, "states_at_the_fermi_level_per_eV_per_atom_of_its_element": {"Zn 3d": 0.48, "F 2p": 0.27}}, "ground_state": {"method": "r²SCAN", "program": "our DFT code", "energy_above_hull_meV_per_atom": 47, "magnetic_order": "ferromagnetic"}, "notes_on_the_results": {"notes": ["Within 1.5 eV of the Fermi level the density of states, per eV and atom and averaged over about 0.1 eV, is highest (2.25) at the lower end of that range. Within 1.5 eV of the Fermi level it is lowest (0.000) at the upper end of that range.", "The remaining notes are on the crystal's structure and ground state.", "The crystal's relaxation moved far from the starting structure.", "The ground state's Fermi level lies about 0.5 eV below a gap of about 5.6 eV, with 2 holes between them for every 18 atoms."]}, "run_times": {"this_property": ["Our DFT code, r²SCAN single point with density of states (18 atoms, 6×6×6 k-mesh, 11×11×11 k-mesh for the density of states, spin-polarised): 38 s on 16 vCPUs (Intel Xeon)."]}}